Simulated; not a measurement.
{"material": "amorphous Sc₂O₃ on Si₃Ge", "family": "amorphous insulators on silicon, germanium and other cubic channels", "design": {"channel": "Si3Ge", "host": "Sc", "guest": null, "share": 0.4, "nitrogen": 0}, "what": "one periodic stack of amorphous Sc₂O₃ and Si₃Ge(001), with two interfaces", "formula": "Sc48Ge24O88Si64", "method": "A stack is periodic, with two abrupt interfaces on Si₃Ge(001), and has no native oxide, interlayer, hydrogen or fixed charge. The insulator has just enough extra anions to take the electrons of the faces' cut bonds. The channel is an unstrained, ordered cell of eight atoms, and not a random alloy. The insulator was melted and quenched between the faces by the learned potential PET-MAD, with every mass set to 25 u, under restraints that keep the channel whole, its back bonds free of anions, the anions apart and the film unpolarised. Then r²SCAN relaxed it for up to about eight steps at one k-point, with the channel's inner planes held, and lined up the two sides by the potentials at their atoms. The insulator's edges are medians over 6 cells of the glass alone, which PET-MAD quenched and r²SCAN relaxed. They are from PBE0 with 1/ε∞ of exact exchange, in one snapshot of PET-MAD's zero-point and 300 K vibrations. The channel's edges are HSE06's at r²SCAN's lattice, with the valence edge raised as spin–orbit coupling raises r²SCAN's. The code is our DFT code, but for the channel's lattice and spin–orbit shift and the glass's ε∞, which are VASP's.", "check_against_measurements": {"summary": "This method failed its check, against internal photoemission from one group on 12 channels and photoemission from seven groups on silicon. Between channels, a change in the insulator's conduction edge over the channel's valence edge was 0.68 eV off (root mean square), where 0.5 was allowed and predicting no change gives 0.70. A change of insulator was 0.69 eV off for electrons, against 0.64, and 0.87 for holes, against 0.92. Without silica, both were about twice as far off as predicting no change. Against internal photoemission, the conduction edges of insulators other than silica lay 0.5 eV too low on silicon, on average, and 0.5 eV too high on germanium. Barriers for holes were 0.7 eV too high on average, and Al₂O₃'s and HfO₂'s on silicon 0.9 to 2.3 eV too high. Nine of the alloy channels weren't compared, SiGe among them. The channel's gap, which the barrier for electrons subtracts, is unchecked, as are the density, the permittivity and the bonds.", "properties": {}}, "caveats": ["The potential feels no long-range field, and it sets where the ions near the interface end up, and so the interface's dipole. Melting eight pairs again in r²SCAN moved their mean barriers by up to 0.7 eV, and the standard errors leave that out.", "A stack has a gap if r²SCAN gives it over 0.3 eV at its one k-point. The others are averaged in, and the mean is unsound if they are the majority.", "By our own rule, a cell is partly crystallised if its cations' strongest Bragg peak is over half a perfect crystal's. Glassy ones have 0.15 to 0.4 of it, and some lie between.", "The hybrid's gaps of these glasses can miss those of real films by about 2 eV either way. Silica's is 9.9 eV against a measured 8.9 (Afanas'ev and Stesmans, 2000)."], "against_photoemission": "This very pair wasn't compared. In the check's Sc₂O₃ on Si, the insulator's conduction edge over the channel's valence edge is 0.33 eV below one group's measured value, and the barrier for holes is 0.51 eV above what follows from that group's gap of the insulator. This design may miss by another amount.", "this_stack": {"electron_barrier_ev": 1.921, "hole_barrier_ev": 2.941, "r2scan_gap_at_one_k_point_ev": 1.033}, "mean_of_all_stacks": {"electron_barrier_ev": 1.84, "hole_barrier_ev": 3.022, "percent_with_a_gap": 90.0}, "partly_crystallised": false, "strongest_bragg_peak_of_the_cations": 0.364, "mean_atom_of_the_channel_faces": {"bonds_to_insulator_anions": 1.938, "bonds_to_insulator_cations": 0.0, "bonds_along_the_face": 0.125, "share_with_under_four_bonds": 0.0}, "largest_force_left_ev_angstrom": 0.062, "quench_ps": 13.8, "structure_from_learned_potential": {"lattice_angstrom": [[10.99, 0.0, 0.0], [0.0, 10.99, 0.0], [0.0, 0.0, 30.622]], "sites_fractional": [["Si", 0.0157, 0.0056, 0.4539], ["Si", 0.2215, 0.2146, 0.4536], ["Si", 0.029, 0.5171, 0.4459], ["Si", 0.2284, 0.7285, 0.4514], ["Si", 0.5547, 0.1018, 0.4598], ["Si", 0.7313, 0.2307, 0.4505], ["Si", 0.5155, 0.5105, 0.4506], ["Si", 0.7281, 0.7074, 0.4562], ["Ge", 0.1311, 0.3665, 0.4052], ["Si", 0.3844, 0.1331, 0.4094], ["Ge", 0.1247, 0.8721, 0.406], ["Si", 0.3731, 0.6224, 0.4074], ["Ge", 0.6257, 0.3729, 0.4047], ["Si", 0.8797, 0.1251, 0.4087], ["Ge", 0.6315, 0.8659, 0.4141], ["Si", 0.8768, 0.6235, 0.4065], ["Si", 0.9975, 0.2477, 0.3601], ["Ge", 0.2566, 0.0015, 0.3617], ["Si", 0.9971, 0.7509, 0.36], ["Ge", 0.2547, 0.4982, 0.3592], ["Si", 0.4974, 0.2526, 0.3593], ["Ge", 0.7521, 0.0001, 0.3628], ["Si", 0.4955, 0.7515, 0.3627], ["Ge", 0.7523, 0.5006, 0.3593], ["Si", 0.1236, 0.1264, 0.314], ["Si", 0.3764, 0.3736, 0.314], ["Si", 0.1236, 0.6264, 0.314], ["Si", 0.3764, 0.8736, 0.314], ["Si", 0.6236, 0.1264, 0.314], ["Si", 0.8764, 0.3736, 0.314], ["Si", 0.6236, 0.6264, 0.314], ["Si", 0.8764, 0.8736, 0.314], ["Si", 0.9986, 0.0014, 0.2702], ["Si", 0.2514, 0.2486, 0.2702], ["Si", 0.9986, 0.5014, 0.2702], ["Si", 0.2514, 0.7486, 0.2702], ["Si", 0.4986, 0.0014, 0.2702], ["Si", 0.7514, 0.2486, 0.2702], ["Si", 0.4986, 0.5014, 0.2702], ["Si", 0.7514, 0.7486, 0.2702], ["Ge", 0.1236, 0.3736, 0.2253], ["Si", 0.3764, 0.1264, 0.2253], ["Ge", 0.1236, 0.8736, 0.2253], ["Si", 0.3764, 0.6264, 0.2253], ["Ge", 0.6236, 0.3736, 0.2253], ["Si", 0.8764, 0.1264, 0.2253], ["Ge", 0.6236, 0.8736, 0.2253], ["Si", 0.8764, 0.6264, 0.2253], ["Si", 0.9986, 0.2486, 0.1794], ["Ge", 0.2514, 0.0014, 0.1794], ["Si", 0.9986, 0.7486, 0.1794], ["Ge", 0.2514, 0.5014, 0.1794], ["Si", 0.4986, 0.2486, 0.1794], ["Ge", 0.7514, 0.0014, 0.1794], ["Si", 0.4986, 0.7486, 0.1794], ["Ge", 0.7514, 0.5014, 0.1794], ["Si", 0.1236, 0.1264, 0.1346], ["Si", 0.3764, 0.3736, 0.1346], ["Si", 0.1236, 0.6264, 0.1346], ["Si", 0.3764, 0.8736, 0.1346], ["Si", 0.6236, 0.1264, 0.1346], ["Si", 0.8764, 0.3736, 0.1346], ["Si", 0.6236, 0.6264, 0.1346], ["Si", 0.8764, 0.8736, 0.1346], ["Si", 0.997, 0.0051, 0.0921], ["Si", 0.2534, 0.2461, 0.0887], ["Si", 0.002, 0.4968, 0.0904], ["Si", 0.2575, 0.7443, 0.0909], ["Si", 0.4983, 0.0012, 0.0883], ["Si", 0.751, 0.2512, 0.0893], ["Si", 0.5044, 0.4963, 0.0896], ["Si", 0.7467, 0.754, 0.0913], ["Ge", 0.1229, 0.3691, 0.0432], ["Si", 0.3793, 0.1237, 0.041], ["Ge", 0.1272, 0.8748, 0.052], ["Si", 0.3881, 0.6268, 0.045], ["Ge", 0.6212, 0.3641, 0.041], ["Si", 0.884, 0.1368, 0.0454], ["Ge", 0.623, 0.8767, 0.0422], ["Si", 0.8724, 0.6247, 0.0509], ["Si", 0.0215, 0.2302, 0.9951], ["Ge", 0.2282, 0.0059, 0.9996], ["Si", 0.9817, 0.7679, 0.0127], ["Ge", 0.2783, 0.4783, 0.0017], ["Si", 0.4829, 0.2574, 0.9918], ["Ge", 0.774, 0.9992, 0.9985], ["Si", 0.5226, 0.7321, 0.9967], ["Ge", 0.7368, 0.523, 0.001], ["O", 0.0336, 0.5458, 0.8948], ["O", 0.4701, 0.1996, 0.8375], ["O", 0.5256, 0.8907, 0.6942], ["Sc", 0.9432, 0.9551, 0.8156], ["O", 0.2277, 0.8051, 0.7332], ["O", 0.3897, 0.9661, 0.7689], ["O", 0.7563, 0.288, 0.9068], ["Sc", 0.1794, 0.1274, 0.5503], ["O", 0.8297, 0.2934, 0.7509], ["Sc", 0.6915, 0.8553, 0.7261], ["O", 0.6454, 0.9972, 0.7599], ["Sc", 0.43, 0.7859, 0.8915], ["Sc", 0.9221, 0.001, 0.5613], ["O", 0.1039, 0.6442, 0.8054], ["O", 0.9617, 0.0487, 0.6271], ["O", 0.1092, 0.9636, 0.5694], ["Sc", 0.2104, 0.9843, 0.7456], ["O", 0.3845, 0.305, 0.5902], ["O", 0.8017, 0.5126, 0.9485], ["Sc", 0.5004, 0.067, 0.7259], ["O", 0.1109, 0.6355, 0.4647], ["Sc", 0.4505, 0.8314, 0.636], ["Sc", 0.5049, 0.9885, 0.5504], ["O", 0.825, 0.7229, 0.7125], ["O", 0.9925, 0.0092, 0.8876], ["O", 0.2369, 0.162, 0.7764], ["Sc", 0.2105, 0.5108, 0.7771], ["O", 0.2339, 0.9394, 0.9479], ["Sc", 0.8601, 0.1455, 0.8921], ["Sc", 0.8158, 0.5233, 0.6188], ["O", 0.5164, 0.8119, 0.5736], ["O", 0.983, 0.1777, 0.5532], ["O", 0.1329, 0.9413, 0.8061], ["O", 0.2636, 0.255, 0.5033], ["O", 0.5727, 0.697, 0.8663], ["O", 0.0984, 0.0724, 0.7019], ["Sc", 0.5314, 0.6147, 0.8081], ["Sc", 0.8129, 0.4015, 0.8073], ["Sc", 0.2224, 0.3636, 0.6239], ["Sc", 0.1305, 0.2687, 0.8236], ["Sc", 0.743, 0.1372, 0.7837], ["O", 0.5193, 0.1473, 0.5103], ["O", 0.3283, 0.011, 0.5448], ["O", 0.9048, 0.563, 0.5578], ["O", 0.3716, 0.6993, 0.7975], ["Sc", 0.4158, 0.4909, 0.6961], ["O", 0.1113, 0.5775, 0.7206], ["Sc", 0.3302, 0.476, 0.8852], ["Sc", 0.7037, 0.791, 0.5682], ["O", 0.4983, 0.439, 0.8647], ["Sc", 0.7189, 0.5681, 0.7283], ["O", 0.117, 0.1211, 0.9862], ["O", 0.2492, 0.5212, 0.9472], ["O", 0.9608, 0.9353, 0.4965], ["O", 0.4642, 0.4455, 0.4938], ["O", 0.8015, 0.0197, 0.9416], ["Sc", 0.9073, 0.3543, 0.5352], ["Sc", 0.426, 0.3023, 0.528], ["Sc", 0.7131, 0.6261, 0.9026], ["O", 0.2299, 0.417, 0.8371], ["O", 0.7706, 0.7466, 0.5052], ["O", 0.1234, 0.106, 0.4708], ["O", 0.3851, 0.3659, 0.9838], ["Sc", 0.4005, 0.1691, 0.6394], ["O", 0.5744, 0.9528, 0.4642], ["Sc", 0.5233, 0.3375, 0.7945], ["O", 0.0677, 0.3164, 0.6721], ["Sc", 0.3477, 0.0796, 0.8232], ["O", 0.8294, 0.3492, 0.5963], ["O", 0.6187, 0.6107, 0.4652], ["O", 0.5875, 0.4617, 0.695], ["Sc", 0.9632, 0.2427, 0.6199], ["O", 0.8126, 0.5296, 0.8595], ["Sc", 0.2425, 0.8428, 0.5545], ["O", 0.5939, 0.709, 0.7539], ["O", 0.3024, 0.6602, 0.8808], ["Sc", 0.1359, 0.9847, 0.6386], ["Sc", 0.2184, 0.78, 0.8229], ["Sc", 0.145, 0.6586, 0.9209], ["O", 0.5817, 0.2265, 0.7489], ["O", 0.4939, 0.0189, 0.615], ["O", 0.5707, 0.1757, 0.6682], ["O", 0.7141, 0.987, 0.5731], ["O", 0.0794, 0.3783, 0.5836], ["O", 0.8029, 0.0606, 0.8395], ["Sc", 0.9546, 0.7218, 0.5271], ["Sc", 0.9076, 0.4094, 0.9059], ["O", 0.4605, 0.7915, 0.9548], ["Sc", 0.982, 0.692, 0.7502], ["O", 0.6271, 0.6365, 0.9774], ["O", 0.8919, 0.0291, 0.7588], ["O", 0.3321, 0.0875, 0.6945], ["O", 0.8147, 0.4538, 0.6836], ["Sc", 0.5872, 0.2764, 0.885], ["O", 0.285, 0.7895, 0.4939], ["O", 0.8898, 0.537, 0.7649], ["O", 0.9565, 0.2993, 0.8499], ["O", 0.0488, 0.8348, 0.6716], ["O", 0.0366, 0.7333, 0.9655], ["O", 0.724, 0.6861, 0.6208], ["O", 0.0855, 0.7933, 0.8793], ["O", 0.7747, 0.9345, 0.6718], ["O", 0.7756, 0.2831, 0.4972], ["O", 0.5302, 0.2133, 0.9455], ["Sc", 0.9532, 0.6621, 0.8498], ["O", 0.1162, 0.7072, 0.5555], ["O", 0.8913, 0.8197, 0.5786], ["O", 0.3322, 0.9132, 0.8606], ["O", 0.2148, 0.1465, 0.8641], ["O", 0.9053, 0.7847, 0.8016], ["O", 0.6488, 0.4865, 0.7846], ["O", 0.272, 0.8424, 0.6259], ["O", 0.1118, 0.3582, 0.7611], ["Sc", 0.1735, 0.986, 0.889], ["O", 0.9668, 0.6108, 0.6406], ["Sc", 0.9142, 0.0515, 0.6947], ["Sc", 0.6943, 0.3017, 0.6982], ["Sc", 0.975, 0.4208, 0.7173], ["Sc", 0.4139, 0.7879, 0.74], ["O", 0.8334, 0.7536, 0.8955], ["O", 0.8829, 0.8698, 0.995], ["Sc", 0.1978, 0.2333, 0.7142], ["Sc", 0.0756, 0.5626, 0.5909], ["O", 0.3886, 0.6782, 0.6843], ["O", 0.2215, 0.5454, 0.6332], ["Sc", 0.8865, 0.7769, 0.6481], ["O", 0.3272, 0.3313, 0.6793], ["O", 0.972, 0.2814, 0.9498], ["O", 0.6846, 0.2816, 0.825], ["O", 0.9849, 0.4418, 0.487], ["Sc", 0.6841, 0.0601, 0.6346], ["O", 0.2063, 0.1563, 0.6161], ["Sc", 0.1931, 0.7001, 0.6747], ["O", 0.3928, 0.4692, 0.7618], ["O", 0.8107, 0.183, 0.6663], ["Sc", 0.9307, 0.8724, 0.9257]]}, "structure_after_r2scan": {"lattice_angstrom": [[10.99, 0.0, 0.0], [0.0, 10.99, 0.0], [0.0, 0.0, 30.622]], "sites_fractional": [["Si", 0.0106, 0.0068, 0.452], ["Si", 0.2183, 0.2151, 0.4514], ["Si", 0.0265, 0.5192, 0.4449], ["Si", 0.2299, 0.7287, 0.4497], ["Si", 0.5507, 0.1003, 0.4573], ["Si", 0.7267, 0.2287, 0.4488], ["Si", 0.5147, 0.5089, 0.4475], ["Si", 0.7231, 0.7097, 0.4541], ["Ge", 0.1263, 0.3668, 0.4047], ["Si", 0.3808, 0.1335, 0.408], ["Ge", 0.1232, 0.8724, 0.4056], ["Si", 0.3736, 0.6232, 0.4062], ["Ge", 0.6248, 0.3716, 0.4029], ["Si", 0.8759, 0.1249, 0.4076], ["Ge", 0.6299, 0.8646, 0.4111], ["Si", 0.8763, 0.6262, 0.4058], ["Si", 0.996, 0.2465, 0.3594], ["Ge", 0.255, 0.0015, 0.3609], ["Si", 0.9971, 0.7512, 0.3592], ["Ge", 0.2534, 0.4978, 0.3589], ["Si", 0.4959, 0.2513, 0.3581], ["Ge", 0.7507, 0.9993, 0.3615], ["Si", 0.4949, 0.7502, 0.361], ["Ge", 0.7525, 0.5016, 0.3587], ["Si", 0.1236, 0.1264, 0.314], ["Si", 0.3764, 0.3736, 0.314], ["Si", 0.1236, 0.6264, 0.314], ["Si", 0.3764, 0.8736, 0.314], ["Si", 0.6236, 0.1264, 0.314], ["Si", 0.8764, 0.3736, 0.314], ["Si", 0.6236, 0.6264, 0.314], ["Si", 0.8764, 0.8736, 0.314], ["Si", 0.9986, 0.0014, 0.2702], ["Si", 0.2514, 0.2486, 0.2702], ["Si", 0.9986, 0.5014, 0.2702], ["Si", 0.2514, 0.7486, 0.2702], ["Si", 0.4986, 0.0014, 0.2702], ["Si", 0.7514, 0.2486, 0.2702], ["Si", 0.4986, 0.5014, 0.2702], ["Si", 0.7514, 0.7486, 0.2702], ["Ge", 0.1236, 0.3736, 0.2253], ["Si", 0.3764, 0.1264, 0.2253], ["Ge", 0.1236, 0.8736, 0.2253], ["Si", 0.3764, 0.6264, 0.2253], ["Ge", 0.6236, 0.3736, 0.2253], ["Si", 0.8764, 0.1264, 0.2253], ["Ge", 0.6236, 0.8736, 0.2253], ["Si", 0.8764, 0.6264, 0.2253], ["Si", 0.9986, 0.2486, 0.1794], ["Ge", 0.2514, 0.0014, 0.1794], ["Si", 0.9986, 0.7486, 0.1794], ["Ge", 0.2514, 0.5014, 0.1794], ["Si", 0.4986, 0.2486, 0.1794], ["Ge", 0.7514, 0.0014, 0.1794], ["Si", 0.4986, 0.7486, 0.1794], ["Ge", 0.7514, 0.5014, 0.1794], ["Si", 0.1236, 0.1264, 0.1346], ["Si", 0.3764, 0.3736, 0.1346], ["Si", 0.1236, 0.6264, 0.1346], ["Si", 0.3764, 0.8736, 0.1346], ["Si", 0.6236, 0.1264, 0.1346], ["Si", 0.8764, 0.3736, 0.1346], ["Si", 0.6236, 0.6264, 0.1346], ["Si", 0.8764, 0.8736, 0.1346], ["Si", 0.9979, 0.0044, 0.0917], ["Si", 0.2505, 0.2481, 0.0885], ["Si", 0.0016, 0.4946, 0.0894], ["Si", 0.2566, 0.7451, 0.091], ["Si", 0.4978, 0.0014, 0.0888], ["Si", 0.7532, 0.2506, 0.0881], ["Si", 0.5037, 0.496, 0.0893], ["Si", 0.7471, 0.7525, 0.091], ["Ge", 0.1196, 0.3658, 0.0397], ["Si", 0.3792, 0.1277, 0.0423], ["Ge", 0.1277, 0.8751, 0.0509], ["Si", 0.3834, 0.6249, 0.0447], ["Ge", 0.6219, 0.3654, 0.0401], ["Si", 0.8852, 0.1325, 0.0431], ["Ge", 0.6187, 0.8731, 0.0424], ["Si", 0.8714, 0.6221, 0.0495], ["Si", 0.0224, 0.2203, 0.9904], ["Ge", 0.2361, 0.0068, 0.0008], ["Si", 0.9805, 0.7677, 0.013], ["Ge", 0.2771, 0.4776, 0.0004], ["Si", 0.4804, 0.2598, 0.9921], ["Ge", 0.7695, 0.9909, 0.0001], ["Si", 0.5176, 0.7283, 0.9971], ["Ge", 0.7333, 0.5232, 0.9993], ["O", 0.017, 0.5392, 0.8946], ["O", 0.4531, 0.2076, 0.8382], ["O", 0.516, 0.9083, 0.6932], ["Sc", 0.9214, 0.9513, 0.8117], ["O", 0.236, 0.8468, 0.7131], ["O", 0.3674, 0.9806, 0.7697], ["O", 0.7487, 0.2782, 0.9046], ["Sc", 0.1698, 0.1332, 0.5488], ["O", 0.8005, 0.2749, 0.7516], ["Sc", 0.6893, 0.8748, 0.7294], ["O", 0.6146, 0.006, 0.7638], ["Sc", 0.4092, 0.806, 0.8936], ["Sc", 0.9104, 0.008, 0.5605], ["O", 0.0827, 0.6518, 0.8062], ["O", 0.9493, 0.058, 0.6255], ["O", 0.0963, 0.971, 0.568], ["Sc", 0.1938, 0.9993, 0.7427], ["O", 0.3756, 0.3095, 0.5874], ["O", 0.7832, 0.5049, 0.9452], ["Sc", 0.4813, 0.0799, 0.7263], ["O", 0.1176, 0.6312, 0.461], ["Sc", 0.4392, 0.8397, 0.6358], ["Sc", 0.4924, 0.9934, 0.5503], ["O", 0.8144, 0.732, 0.7123], ["O", 0.9919, 0.0083, 0.8942], ["O", 0.2089, 0.1732, 0.7764], ["Sc", 0.2086, 0.54, 0.7767], ["O", 0.265, 0.9437, 0.9493], ["Sc", 0.8474, 0.1309, 0.8991], ["Sc", 0.7984, 0.5235, 0.619], ["O", 0.5064, 0.8188, 0.5737], ["O", 0.9735, 0.1838, 0.5514], ["O", 0.0988, 0.9202, 0.7936], ["O", 0.2579, 0.2578, 0.5011], ["O", 0.5425, 0.7065, 0.8638], ["O", 0.0774, 0.0876, 0.7004], ["Sc", 0.5101, 0.6302, 0.8024], ["Sc", 0.8037, 0.4028, 0.8032], ["Sc", 0.215, 0.3744, 0.6202], ["Sc", 0.1189, 0.2961, 0.8194], ["Sc", 0.7153, 0.1417, 0.7872], ["O", 0.5128, 0.1461, 0.5074], ["O", 0.3156, 0.0154, 0.5422], ["O", 0.8887, 0.5727, 0.5588], ["O", 0.3348, 0.7097, 0.7913], ["Sc", 0.4102, 0.5019, 0.6954], ["O", 0.1068, 0.614, 0.7198], ["Sc", 0.3268, 0.4899, 0.885], ["Sc", 0.6917, 0.7963, 0.5673], ["O", 0.4953, 0.4456, 0.87], ["Sc", 0.7085, 0.5769, 0.7275], ["O", 0.1248, 0.117, 0.9755], ["O", 0.2426, 0.5214, 0.9456], ["O", 0.9538, 0.9397, 0.495], ["O", 0.4617, 0.4428, 0.4905], ["O", 0.7809, 0.0063, 0.942], ["Sc", 0.8991, 0.3581, 0.5336], ["Sc", 0.4212, 0.3024, 0.5256], ["Sc", 0.6836, 0.6203, 0.8998], ["O", 0.2312, 0.4373, 0.8343], ["O", 0.7579, 0.7542, 0.5034], ["O", 0.1189, 0.1075, 0.4678], ["O", 0.3848, 0.3686, 0.9808], ["Sc", 0.3879, 0.1808, 0.6394], ["O", 0.5692, 0.9514, 0.4594], ["Sc", 0.5091, 0.3506, 0.7959], ["O", 0.06, 0.3327, 0.6677], ["Sc", 0.3241, 0.0931, 0.8235], ["O", 0.8195, 0.3542, 0.5942], ["O", 0.6205, 0.6057, 0.4625], ["O", 0.5807, 0.4712, 0.6924], ["Sc", 0.9535, 0.2489, 0.6184], ["O", 0.7916, 0.5266, 0.8582], ["Sc", 0.2289, 0.8478, 0.5525], ["O", 0.58, 0.7249, 0.7527], ["O", 0.2857, 0.676, 0.8808], ["Sc", 0.1228, 0.9918, 0.6371], ["Sc", 0.191, 0.7917, 0.8287], ["Sc", 0.1292, 0.652, 0.9198], ["O", 0.5552, 0.2394, 0.7495], ["O", 0.4771, 0.0293, 0.6137], ["O", 0.5563, 0.1817, 0.6689], ["O", 0.6987, 0.9917, 0.5726], ["O", 0.0696, 0.3858, 0.58], ["O", 0.8029, 0.0683, 0.8399], ["Sc", 0.939, 0.7285, 0.5267], ["Sc", 0.8903, 0.4049, 0.9024], ["O", 0.4595, 0.7848, 0.9539], ["Sc", 0.9645, 0.7047, 0.7541], ["O", 0.6201, 0.6326, 0.9773], ["O", 0.8505, 0.9988, 0.7534], ["O", 0.3144, 0.1079, 0.6949], ["O", 0.8052, 0.4549, 0.6837], ["Sc", 0.5756, 0.2787, 0.8855], ["O", 0.2826, 0.7885, 0.4932], ["O", 0.8809, 0.5398, 0.7604], ["O", 0.9465, 0.3257, 0.8413], ["O", 0.0354, 0.8399, 0.6633], ["O", 0.0341, 0.7337, 0.9654], ["O", 0.7128, 0.6894, 0.6198], ["O", 0.0545, 0.7836, 0.8795], ["O", 0.7619, 0.9388, 0.6696], ["O", 0.7703, 0.2837, 0.4951], ["O", 0.5253, 0.2086, 0.9461], ["Sc", 0.9302, 0.6576, 0.8514], ["O", 0.1008, 0.7125, 0.5533], ["O", 0.8772, 0.8268, 0.578], ["O", 0.2949, 0.9337, 0.8622], ["O", 0.1941, 0.1725, 0.8637], ["O", 0.8725, 0.7812, 0.8044], ["O", 0.6358, 0.499, 0.7833], ["O", 0.2628, 0.8495, 0.6207], ["O", 0.1118, 0.3876, 0.7548], ["Sc", 0.1675, 0.0366, 0.9038], ["O", 0.954, 0.6005, 0.6438], ["Sc", 0.8955, 0.0622, 0.6934], ["Sc", 0.6829, 0.3054, 0.6993], ["Sc", 0.9853, 0.4697, 0.7041], ["Sc", 0.4003, 0.8074, 0.7368], ["O", 0.8103, 0.745, 0.8972], ["O", 0.8815, 0.8674, 0.9944], ["Sc", 0.1822, 0.2513, 0.7126], ["Sc", 0.0589, 0.5679, 0.5893], ["O", 0.3842, 0.6862, 0.681], ["O", 0.2073, 0.5556, 0.6296], ["Sc", 0.8697, 0.7801, 0.6479], ["O", 0.3158, 0.3463, 0.6768], ["O", 0.9636, 0.265, 0.9448], ["O", 0.6675, 0.2914, 0.8252], ["O", 0.9776, 0.4544, 0.4875], ["Sc", 0.6662, 0.0638, 0.6345], ["O", 0.1943, 0.1647, 0.6142], ["Sc", 0.1863, 0.7173, 0.6691], ["O", 0.3926, 0.489, 0.7619], ["O", 0.7935, 0.189, 0.6631], ["Sc", 0.9207, 0.8589, 0.9249]]}, "definitions": "The barrier for holes is the channel's valence edge less the insulator's, and that for electrons is the insulator's conduction edge less the channel's. By our own rule, the glass's valence edge passes over one filled level for every 20 anions, which in oxides usually puts it 0.2 to 0.7 eV under the highest, and with nitrogen can put it further. Its conduction edge passes over up to as many empty levels that are spread over fewer than ten atoms.", "run_times": ["r²SCAN and HSE06 on the channel's crystal in our DFT code (8 atoms): 120 s on 16 vCPUs (Intel Xeon).", "melt, quench and vibrations of the glass with PET-MAD, 6 runs (105 atoms): 959 to 2,937 s each on 4 vCPUs (AMD EPYC, Intel Xeon).", "r²SCAN relaxation of the glass in our DFT code, 6 runs (105 atoms): 75 to 466 s each on 16 vCPUs (AMD EPYC, Intel Xeon).", "levels of the glass in our DFT code, once with HSE06 and twice with dielectric-dependent PBE0, 6 runs (105 atoms): 253 to 497 s each on 16 vCPUs (AMD EPYC).", "melt and quench of the insulator on the channel with PET-MAD, 10 runs (224 atoms): 526 to 924 s each on 16 vCPUs (Intel Xeon).", "r²SCAN relaxation of the stack in our DFT code, 10 runs (224 atoms): 149 to 356 s each on 16 vCPUs (AMD EPYC)."]}